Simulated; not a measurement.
{"formula": "Cu5Ge2", "space_group": "Cmcm", "property": "Bader charges", "method": {"name": "r²SCAN, with Bader's analysis of the density", "program": "our DFT code", "known_error": "In our tests on over 100 crystals, our DFT code's and VASP's mean charges of an element differed by 0.01 e in the median, and by about 0.3 e at most, in perchlorates, where our DFT code's match a calculation with all the electrons."}, "notes": ["A Bader charge is not an oxidation state: in a salt it's usually smaller, and in an alloy it also counts how the atoms share the space.", "Our own script averages the atoms' charges, and gives any maximum of the density on a bond between two like atoms of a non-metal or metalloid to those atoms.", "Electrons between the atoms, as in an electride, count as an atom's unless the density has a maximum there."], "caution": "The crystal's structure or ground state is in some doubt; see the notes after the results.", "structure": {"cell": {"a": 3.691, "b": 27.29, "c": 3.683}, "sites": [["Cu", "4c", 0, 0.0323, 0.25], ["Cu", "4c", 0, 0.25, 0.25], ["Cu", "4c", 0, 0.468, 0.25], ["Cu", "4c", 0, 0.5967, 0.25], ["Cu", "4c", 0, 0.8148, 0.25], ["Ge", "4c", 0, 0.6851, 0.25], ["Ge", "4c", 0, 0.9038, 0.25]], "relaxed_in": "r²SCAN", "starting_structure": "a calculated one from the Alexandria database"}, "values": {"mean_charges_e": {"Cu": 0.02, "Ge": -0.04}, "mean_basin_volumes_Å3": {"Cu": 11.9, "Ge": 16.5}}, "ground_state": {"method": "r²SCAN", "program": "our DFT code", "energy_above_hull_meV_per_atom": 73, "magnetic_order": "none"}, "notes_on_the_results": {"notes": ["The remaining notes are on the crystal's structure and ground state.", "Learned potentials relaxed some other structures of this formula and put them higher, and DFT didn't calculate them, so one may still be lower."]}, "run_times": {"this_property": ["Our DFT code, r²SCAN single point with Bader charges (14 atoms, 484 k-points): 25 s on 16 vCPUs (AMD EPYC)."]}}